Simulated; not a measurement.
{"title": "SiF₄(g) → SiF₃* + F*, at two bonded surface atoms (bare Si and bare Si) on otherwise H-covered Si(110)", "sort": "dissociative adsorption", "process": "epitaxy on Si from the vapour, or its doping, pretreatment or contamination", "equation": "SiF₄(g) → SiF₃* + F*", "surface": "H-covered Si(110): unreconstructed. Each dangling bond bears H, except at the reacting site. The site is two bonded surface atoms (Si and Si), which are bare. What it costs to uncover a site isn't counted. In the equation, * marks a group on the surface.", "molecules": ["silicon tetrafluoride"], "series": [{"series": "dissociative adsorption, as the reaction changes (crystal: Si; face: (110); cover of the other sites: H; at two bonded surface atoms (bare Si and bare Si))", "what_changes": "the reaction", "here": "SiF₄(g) → SiF₃* + F*"}, {"series": "dissociative adsorption, as the face changes (reaction: SiF₄(g) → SiF₃* + F*; crystal: Si; cover of the other sites: H)", "what_changes": "the face", "here": "(110), at two bonded surface atoms (bare Si and bare Si)"}, {"series": "dissociative adsorption, as the crystal changes (reaction: SiF₄(g) → SiF₃* + F*; face: (110); cover of the other sites: H; site: two bonded surface atoms)", "what_changes": "the crystal", "here": "Si, at two bonded surface atoms (bare Si and bare Si)"}], "method": {"slab": "The slab has 5 atomic layers, and was built at the bulk's r²SCAN+rVV10 lattice constants. Its lowest layer is held, as is the underside's ending of H. The top's reconstruction and cover were chosen, and weren't tested against others. For this record DFT relaxed all but the 24 held atoms of the slab's 82 (Si₆₀H₂₂), in a periodic cell of 11.53 by 10.87 Å at 90° (1.25 nm²) that is 27.5 Å high. Any DFT that went into making the slab beforehand, as for its lattice constants, was done in our DFT code, another plane-wave PAW code.", "dft": "Plane-wave PAW DFT in VASP 6.6.1, with a cutoff of 500 eV, a 2×2 mesh of k-points shifted from Γ by 0.5 and 0.5 of a step, Gaussian smearing of 0.02 eV and a dipole correction. Each gas is one molecule in a box, at the same cutoff. The PAW datasets are VASP's F_GW_new, H_GW and Si, whose projectors are applied in real space on slabs. Structures were converged on r²SCAN+rVV10's own forces, to 0.03 eV/Å unless a doubt says otherwise, by our optimiser, in which a learned potential only chooses the next point. Each energy is then a single point from a fresh start, with its total moment held at a whole number. Where a closed shell on a slab had orbitals that polarise easily, or a narrow gap, a start with opposed moments was tried too, and a triplet if that won, if the gap was narrow or, in r²SCAN+rVV10, if one atom had filled and empty levels close together. A molecule with a small gap was tried at other total moments. Other methods began from r²SCAN+rVV10's moments, and on a slab kept an open shell's total. The lowest state is given, and that search can miss a lower one. The values in HSE06-D3(BJ), rev-vdW-DF2 and RPBE are such single points on r²SCAN+rVV10's structures, and not those methods' own minima or saddles. RPBE has no dispersion term, so can put a state that dispersion binds, as it does a large adsorbed molecule, far too high. Short launches in RPBE start each run, seed its spins, and print the charges of r²SCAN+rVV10's orbitals, which they then hold still. Their energies and forces, of which VASP can warn, aren't used.", "search": "Paths were searched with the potential PET-MAD (PET-MAD-S 1.6, learned from r²SCAN without spin), with D3(BJ) added. From 2 choices of reacting atoms it relaxed 108 poses with the bonds half made, tried to climb from 15 of them to saddles, and drove the bonds from 10 other starts, and found 9 paths, repeats included. 3 of the lowest paths were then tried in DFT. The record gives one that runs downhill from the gas if there is one, and otherwise the lowest, preferring those without side reactions. Each saddle has a negative curvature in DFT, and was followed down on both sides. A lower path, or another reaction altogether, may exist. Any barrier between the gas and the path's start wasn't searched for in DFT.", "clusters": "A value “on a cluster” is the slab's in HSE06-D3(BJ), plus the named method's less HSE06-D3(BJ)'s on H12F4Si7, which is cut from each structure around the reacting atoms, with H on its 10 cut bonds. A gas is its own cluster. Those runs are PySCF's, all-electron and scalar-relativistic (X2C), with density fitting and no counterpoise correction. The functionals are in x2c-TZVPPall with added diffuse functions, and the VV10 and rVV10 terms are evaluated on densities that were converged without them. Whatever the cluster leaves out, such as most of a molecule's binding by dispersion, stays the hybrid's. As a test of the cut, the change from r²SCAN+rVV10 to HSE06-D3(BJ) in the barrier differs by 0.05 eV between cluster and slab, or 11% of that value. In six other cases, ωB97M-V's values on a cluster lay a mean 0.07 eV (6%) from its values on the whole slab in our DFT code, mostly binding more, and 0.19 eV (25%) for one adsorption.", "zero_point_terms": "They are harmonic, from the vibrations of 13 atoms at and around the reacting bonds, with all the others held. Each is for r²SCAN+rVV10's own states, and needn't suit a method whose value is between others. DFT's are from central differences of 0.03 Å, which soften the turning of an X–H, so that a free H₂'s or HF's reads up to about 200i cm⁻¹. "}, "known_errors": ["This sort of step missed our check against measurements. Against 3 measured activation energies of hydrides' and HCl's sticking on Si(001) and Ge(001), with zero-point terms added and the lowest of our mechanisms for each, r²SCAN+rVV10 was off by 0.33 eV on average (98% of their mean size), and too low in each. On the same structures the error was 0.26 eV (77%) in HSE06-D3(BJ), 0.21 eV (62%) in rev-vdW-DF2, 0.19 eV (57%) in RPBE. An apparent activation energy of sticking is only a rough measure of the saddle's energy from the gas. These checks, and any counts of repeated searches, are from calculations in our DFT code, another code. On our DFT code's structures for 81 cases, VASP's barriers and energies differed from that code's by a mean 0.016 eV in r²SCAN+rVV10 (1.4% of their mean size), by 0.009 eV or less in HSE06-D3(BJ) and RPBE (under 1%), and by 0.031 eV in rev-vdW-DF2 (3%). In the 38 quickest of 64 cases that were repeated whole, r²SCAN+rVV10's values differed by a median 0.013 eV (1%). But three of those searches ended with another path or site, and had values up to fourfold, or 1.5 eV, apart.", "In 94 random steps of this kind, a second search with two to four times the tries found a path more than 0.1 eV lower, or one with no barrier, in 6, where barriers averaged 1.0 eV. Six slower ones hadn't ended, and neither search can find a mechanism that wasn't among its routes.", "In our DFT code, a finer k-mesh moved barriers and reaction energies by under 0.01 eV on average (under 1%), and by 0.17 eV at most.", "Energies are electronic ones, extrapolated to no smearing, with no zero-point, thermal or entropy terms and no spin–orbit coupling. They hold for this slab and coverage, and the slab's size wasn't varied for this case."], "reacting_bonds": {"site_and_mechanism": "SiF₃ goes to a surface Si atom and F to the other", "bonds_to_form": ["Si83–Si5", "F84–Si2"], "bonds_to_break": ["Si83–F84"]}, "outcome": "One saddle was found on the path.", "values": [{"quantity": "barrier", "definition": "The energy of the saddle less that of the path's start.", "eV": {"r²SCAN+rVV10": 0.46, "HSE06-D3(BJ)": 0.54, "rev-vdW-DF2": 0.45, "RPBE": 0.63, "ωB97M-V on a cluster": 0.47}, "agreement": "The slab's 3 methods with dispersion span 0.09 eV, or 20% of r²SCAN+rVV10's value.", "zero_point_term_to_add_eV": {"r²SCAN+rVV10": 0.0}}, {"quantity": "saddle's energy from the gas", "definition": "The energy of the saddle less that of the reactants apart. It's negative where the saddle lies below the gas's level.", "eV": {"r²SCAN+rVV10": 0.2, "HSE06-D3(BJ)": 0.26, "rev-vdW-DF2": 0.22, "RPBE": 0.78, "ωB97M-V on a cluster": 0.19}, "agreement": "The slab's 3 methods with dispersion agree on the sign, and span 0.06 eV, or 30% of r²SCAN+rVV10's value. RPBE, without dispersion, has the same sign as r²SCAN+rVV10.", "zero_point_term_to_add_eV": {"r²SCAN+rVV10": 0.01}}, {"quantity": "reverse barrier", "definition": "The energy of the saddle less that of the path's end.", "eV": {"r²SCAN+rVV10": 2.15, "HSE06-D3(BJ)": 2.19, "rev-vdW-DF2": 2.02, "RPBE": 2.03, "ωB97M-V on a cluster": 2.11}, "agreement": "The slab's 3 methods with dispersion span 0.17 eV, or 8% of r²SCAN+rVV10's value.", "zero_point_term_to_add_eV": {"r²SCAN+rVV10": -0.02}}, {"quantity": "largest rise", "definition": "Each method's own largest rise from one state to a later one, between the reactants and the products, among the states that it calculated. In r²SCAN+rVV10 it's from the path's start to the saddle.", "eV": {"r²SCAN+rVV10": 0.46, "HSE06-D3(BJ)": 0.54, "rev-vdW-DF2": 0.45, "RPBE": 0.78, "ωB97M-V on a cluster": 0.47}, "agreement": "The slab's 3 methods with dispersion span 0.09 eV, or 20% of r²SCAN+rVV10's value.", "zero_point_term_to_add_eV": {"r²SCAN+rVV10": 0.0}}, {"quantity": "adsorption energy", "definition": "The energy of the path's start less that of the reactants apart. It's negative where the gas binds, before it reacts. Only places near the reacting sites were searched.", "eV": {"r²SCAN+rVV10": -0.26, "HSE06-D3(BJ)": -0.29, "rev-vdW-DF2": -0.23, "RPBE": 0.15, "ωB97M-V on a cluster": -0.28}, "agreement": "The slab's 3 methods with dispersion agree on the sign, and span 0.06 eV, or 23% of r²SCAN+rVV10's value. RPBE, without dispersion, has the opposite sign to r²SCAN+rVV10.", "zero_point_term_to_add_eV": {"r²SCAN+rVV10": 0.01}}, {"quantity": "reaction energy", "definition": "The energy of the path's end less that of the reactants apart. It's negative where the step releases energy. The product is the minimum in which this path ends, and may not be the lowest.", "eV": {"r²SCAN+rVV10": -1.95, "HSE06-D3(BJ)": -1.94, "rev-vdW-DF2": -1.8, "RPBE": -1.25, "ωB97M-V on a cluster": -1.92}, "agreement": "The slab's 3 methods with dispersion agree on the sign, and span 0.15 eV, or 8% of r²SCAN+rVV10's value. RPBE, without dispersion, has the same sign as r²SCAN+rVV10.", "zero_point_term_to_add_eV": {"r²SCAN+rVV10": 0.03}}], "rate_constants": {"about": "log₁₀ of rates in s⁻¹ over one saddle at one site, by harmonic transition-state theory. Each takes its method's energies, and r²SCAN+rVV10's quantum vibrations of the atoms that the zero-point terms cover, with those under 50 cm⁻¹ raised to that. The spread is that of the methods with dispersion. It isn't the whole error, since tunnelling, other paths, anharmonic motion and the other atoms' entropy are left out. None is given where a barrier is too low for the theory, or from a molecule that the method binds by under 3kT. They haven't been checked against measurements, and aren't rates of growth or etching.", "tables": [{"of": "From the gas over the saddle. It's for a free site and an ideal gas at 1 Torr, and holds while adsorbed molecules mostly desorb again. None is given where they would mostly fill the site.", "rates": [{"celsius": 400, "log10_per_second": {"r²SCAN+rVV10": -0.1, "HSE06-D3(BJ)": -0.5, "rev-vdW-DF2": -0.3, "RPBE": -4.5, "ωB97M-V on a cluster": -0.1}, "spread_in_decades": 0.4}, {"celsius": 600, "log10_per_second": {"r²SCAN+rVV10": 0.4, "HSE06-D3(BJ)": 0.1, "rev-vdW-DF2": 0.3, "RPBE": -2.9, "ωB97M-V on a cluster": 0.5}, "spread_in_decades": 0.4}, {"celsius": 800, "log10_per_second": {"r²SCAN+rVV10": 0.8, "HSE06-D3(BJ)": 0.6, "rev-vdW-DF2": 0.7, "RPBE": -1.9, "ωB97M-V on a cluster": 0.8}, "spread_in_decades": 0.2}, {"celsius": 1000, "log10_per_second": {"r²SCAN+rVV10": 1.1, "HSE06-D3(BJ)": 0.9, "rev-vdW-DF2": 1.0, "RPBE": -1.2, "ωB97M-V on a cluster": 1.1}, "spread_in_decades": 0.2}]}, {"of": "From the path's start over the saddle. The molecule can desorb instead, so this doesn't rank gases by how readily they react.", "rates": [{"celsius": 400, "log10_per_second": {"r²SCAN+rVV10": 8.1, "HSE06-D3(BJ)": 7.4, "rev-vdW-DF2": 8.2, "RPBE": null, "ωB97M-V on a cluster": 8.0}, "spread_in_decades": 0.8}, {"celsius": 600, "log10_per_second": {"r²SCAN+rVV10": 8.9, "HSE06-D3(BJ)": 8.4, "rev-vdW-DF2": null, "RPBE": null, "ωB97M-V on a cluster": 8.8}}]}, {"of": "Backwards from the path's end over the saddle.", "rates": [{"celsius": 400, "log10_per_second": {"r²SCAN+rVV10": -3.3, "HSE06-D3(BJ)": -3.6, "rev-vdW-DF2": -2.3, "RPBE": -2.4, "ωB97M-V on a cluster": -3.0}, "spread_in_decades": 1.3}, {"celsius": 600, "log10_per_second": {"r²SCAN+rVV10": 0.4, "HSE06-D3(BJ)": 0.1, "rev-vdW-DF2": 1.1, "RPBE": 1.1, "ωB97M-V on a cluster": 0.6}, "spread_in_decades": 1.0}, {"celsius": 800, "log10_per_second": {"r²SCAN+rVV10": 2.7, "HSE06-D3(BJ)": 2.5, "rev-vdW-DF2": 3.3, "RPBE": 3.3, "ωB97M-V on a cluster": 2.9}, "spread_in_decades": 0.8}, {"celsius": 1000, "log10_per_second": {"r²SCAN+rVV10": 4.3, "HSE06-D3(BJ)": 4.1, "rev-vdW-DF2": 4.8, "RPBE": 4.7, "ωB97M-V on a cluster": 4.4}, "spread_in_decades": 0.7}]}]}, "notes": ["HSE06-D3(BJ)'s exact exchange is on VASP's coarser grid (PRECFOCK = Fast). "], "states": {"about": "All of these are r²SCAN+rVV10's, unless a key names another method. An atom's number is its place in the cell, and a bonded neighbour is any atom within about 1.3 times the sum of the covalent radii, which at a saddle can be a mere contact. Energies count from the surface before the step, with any arriving gas far away. An imaginary wavenumber is from DFT's curvature along a direction that the optimiser's model gave, so its size is roughly a lower limit. Stiff vibrations are the harmonic ones above 1300 cm⁻¹, of the atoms around the reacting bonds alone. A slab's gap and edges are those of the whole thin slab at its k-points, surface states and underside included, so they aren't the material's own. Those points omit Γ, so they can overstate even the slab's gap, and serve only to compare states. Where a molecule has no bound empty level, its LUMO is a state of its box. The dipole is the whole cell's, and is positive where its positive end is on top. Bader's charges are left out where their basins were doubtful, and on a slab with covalent bonds between like atoms, where their signs can mislead. Hirshfeld's are on another scale, and are usually several times smaller. ", "in_order": [{"state": "the surface before the step", "is": "a minimum", "stiff_vibrations_per_cm": [2134, 2159], "bonded_neighbours_Å": {"Si2": "Si5 2.28, Si4 2.37, Si14 2.41", "Si5": "Si2 2.28, Si17 2.32, Si3 2.34"}, "hirshfeld_charges_e": {"Si2": -0.07, "Si5": 0.1}, "gap_eV": {"r²SCAN+rVV10": 0.99, "HSE06-D3(BJ)": 1.4}, "band_edges_from_the_vacuum_eV": {"r²SCAN+rVV10": {"highest_filled": -5.14, "lowest_empty": -4.16}, "HSE06-D3(BJ)": {"highest_filled": -5.35, "lowest_empty": -3.95}}, "dipole_e_Å": -0.07}, {"state": "the arriving gas", "is": "a molecule of SiF₄", "lengths_Å": {"Si83–F84": 1.56}, "bonded_neighbours_Å": {"Si83": "F87 1.56, F84 1.56, F85 1.56, F86 1.56", "F84": "Si83 1.56"}, "hirshfeld_charges_e": {"Si83": 0.7, "F84": -0.17}, "homo_lumo_gap_eV": {"r²SCAN+rVV10": 10.53, "HSE06-D3(BJ)": 11.53}}, {"state": "the path's start", "is": "a minimum", "energy_eV": -0.26, "lengths_Å": {"Si83–Si5": 4.06, "F84–Si2": 2.9, "Si83–F84": 1.57}, "stiff_vibrations_per_cm": [2139, 2162], "bonded_neighbours_Å": {"Si2": "Si5 2.28, Si14 2.32, Si4 2.34", "Si5": "Si2 2.28, Si3 2.38, Si17 2.41", "Si83": "F87 1.56, F85 1.56, F86 1.56, F84 1.57", "F84": "Si83 1.57"}, "hirshfeld_charges_e": {"Si2": 0.09, "Si5": -0.07, "Si83": 0.68, "F84": -0.14}, "gap_eV": {"r²SCAN+rVV10": 1.09, "HSE06-D3(BJ)": 1.51}, "dipole_e_Å": -0.03}, {"state": "the saddle", "is": "a saddle", "energy_eV": 0.2, "lengths_Å": {"Si83–Si5": 2.84, "F84–Si2": 2.09, "Si83–F84": 1.69}, "angles_deg": {"F84–Si83–Si5": 77, "Si83–F84–Si2": 114}, "stiff_vibrations_per_cm": [2155, 2175], "bonded_neighbours_Å": {"Si2": "F84 2.09, Si5 2.29, Si14 2.32, Si4 2.34", "Si5": "Si2 2.29, Si3 2.36, Si17 2.36, Si83 2.84", "Si83": "F87 1.58, F85 1.58, F86 1.59, F84 1.69, Si5 2.84", "F84": "Si83 1.69, Si2 2.09"}, "hirshfeld_charges_e": {"Si2": 0.13, "Si5": -0.07, "Si83": 0.58, "F84": -0.1}, "gap_eV": {"r²SCAN+rVV10": 1.64, "HSE06-D3(BJ)": 2.08}, "dipole_e_Å": -0.36}, {"state": "the path's end", "is": "a minimum", "energy_eV": -1.95, "lengths_Å": {"Si83–Si5": 2.33, "F84–Si2": 1.62, "Si83–F84": 3.74}, "stiff_vibrations_per_cm": [2162, 2164], "bonded_neighbours_Å": {"Si2": "F84 1.62, Si14 2.34, Si4 2.35, Si5 2.35", "Si5": "Si83 2.33, Si3 2.35, Si2 2.35, Si17 2.36", "Si83": "F87 1.58, F85 1.58, F86 1.58, Si5 2.33", "F84": "Si2 1.62"}, "hirshfeld_charges_e": {"Si2": 0.17, "Si5": -0.01, "Si83": 0.49, "F84": -0.18}, "gap_eV": {"r²SCAN+rVV10": 2.07, "HSE06-D3(BJ)": 2.5}, "dipole_e_Å": -0.37}]}, "structures": {"about": "Positions in Å of the reacting groups and the atoms that hold them, with the vacuum along +z. The slab is periodic in its plane, so two bonded atoms may be printed a cell apart. The minima and saddles are r²SCAN+rVV10's.", "the path's start": "Si2 4.04 1.73 14.43; Si3 7.66 1.40 14.85; Si4 1.97 2.75 14.80; Si5 5.85 2.90 15.17; Si14 3.87 -0.05 12.95; Si17 5.72 4.03 13.05; Si83 4.06 0.79 18.15; F84 3.58 0.13 16.80; F85 3.45 2.23 18.26; F86 3.54 -0.08 19.34; F87 5.61 0.85 18.17", "the saddle": "Si2 3.94 1.62 14.52; Si3 7.65 1.37 14.83; Si4 1.91 2.73 14.80; Si5 5.81 2.84 15.03; Si14 3.84 -0.09 12.96; Si17 5.77 4.10 13.03; Si83 4.75 2.11 17.55; F84 4.09 0.97 16.50; F85 4.10 3.54 17.61; F86 4.08 1.44 18.82; F87 6.28 1.92 17.90", "the path's end": "Si2 3.83 1.35 14.83; Si3 7.70 1.34 14.86; Si4 1.92 2.71 14.87; Si5 5.77 2.68 14.87; Si14 3.84 -0.02 12.94; Si17 5.76 4.10 12.99; Si83 5.67 3.53 17.05; F84 3.85 0.40 16.14; F85 5.85 5.09 17.27; F86 4.28 3.17 17.70; F87 6.79 2.84 17.93"}, "run_times": ["relaxations with the learned potential PET-MAD and D3(BJ) (82 atoms): 22 s on 8 vCPUs (AMD EPYC).", "search for the step's paths with the learned potential PET-MAD and D3(BJ) (87 atoms): 2,139 s on 16 vCPUs (AMD EPYC).", "single points of a molecule or a capped cluster in HSE06-D3(BJ), ωB97M-V, r²SCAN+rVV10, in a triple-zeta basis, in PySCF, 2 runs (5 to 18 atoms): 31 to 180 s each on 8 vCPUs (AMD EPYC).", "single points of a molecule or a capped cluster in HSE06-D3(BJ), ωB97M-V, r²SCAN+rVV10, in a triple-zeta basis, in PySCF, 3 runs (23 atoms): 171 to 249 s each on 16 vCPUs (AMD EPYC, Intel Xeon)."]}